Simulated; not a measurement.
{"material": "amorphous Y₂O₃ on InGaP₂", "family": "amorphous insulators on silicon, germanium and other cubic channels", "design": {"channel": "InGaP2", "host": "Y", "guest": null, "share": 0.3, "nitrogen": 0}, "what": "one periodic stack of amorphous Y₂O₃ and InGaP₂(001), with two interfaces", "formula": "Ga24In24Y50O87P40", "method": "A stack is periodic, with two abrupt interfaces on InGaP₂(001), and has no native oxide, interlayer, hydrogen or fixed charge. Both of the channel's faces end in Ga and In. The insulator has just enough extra anions to take the electrons of the faces' cut bonds. The channel is an unstrained, ordered cell of eight atoms, and not a random alloy. The insulator was melted and quenched between the faces by the learned potential PET-MAD, with every mass set to 25 u, under restraints that keep the channel whole, its back bonds free of anions, the anions apart and the film unpolarised. Then r²SCAN relaxed it for up to about eight steps at one k-point, with the channel's inner planes held, and lined up the two sides by the potentials at their atoms. The insulator's edges are medians over 6 cells of the glass alone, which PET-MAD quenched and r²SCAN relaxed. They are from PBE0 with 1/ε∞ of exact exchange, in one snapshot of PET-MAD's zero-point and 300 K vibrations. The channel's edges are HSE06's at r²SCAN's lattice, with the valence edge raised as spin–orbit coupling raises r²SCAN's. The code is our DFT code, but for the channel's lattice and spin–orbit shift and the glass's ε∞, which are VASP's.", "check_against_measurements": {"summary": "This method failed its check, against internal photoemission from one group on 12 channels and photoemission from seven groups on silicon. Between channels, a change in the insulator's conduction edge over the channel's valence edge was 0.68 eV off (root mean square), where 0.5 was allowed and predicting no change gives 0.70. A change of insulator was 0.69 eV off for electrons, against 0.64, and 0.87 for holes, against 0.92. Without silica, both were about twice as far off as predicting no change. Against internal photoemission, the conduction edges of insulators other than silica lay 0.5 eV too low on silicon, on average, and 0.5 eV too high on germanium. Barriers for holes were 0.7 eV too high on average, and Al₂O₃'s and HfO₂'s on silicon 0.9 to 2.3 eV too high. Nine of the alloy channels weren't compared, SiGe among them. The channel's gap, which the barrier for electrons subtracts, is unchecked, as are the density, the permittivity and the bonds.", "properties": {}}, "caveats": ["The potential feels no long-range field, and it sets where the ions near the interface end up, and so the interface's dipole. Melting eight pairs again in r²SCAN moved their mean barriers by up to 0.7 eV, and the standard errors leave that out.", "A stack has a gap if r²SCAN gives it over 0.3 eV at its one k-point. The others are averaged in, and the mean is unsound if they are the majority.", "By our own rule, a cell is partly crystallised if its cations' strongest Bragg peak is over half a perfect crystal's. Glassy ones have 0.15 to 0.4 of it, and some lie between.", "The hybrid's gaps of these glasses can miss those of real films by about 2 eV either way. Silica's is 9.9 eV against a measured 8.9 (Afanas'ev and Stesmans, 2000)."], "this_stack": {"electron_barrier_ev": 1.703, "hole_barrier_ev": 2.02, "r2scan_gap_at_one_k_point_ev": 2.098}, "mean_of_all_stacks": {"electron_barrier_ev": 1.653, "hole_barrier_ev": 2.069, "percent_with_a_gap": 100.0}, "partly_crystallised": false, "strongest_bragg_peak_of_the_cations": 0.166, "mean_atom_of_the_channel_faces": {"bonds_to_insulator_anions": 2.25, "bonds_to_insulator_cations": 0.0, "bonds_along_the_face": 0.0, "share_with_under_four_bonds": 0.0}, "largest_force_left_ev_angstrom": 0.328, "quench_ps": 13.8, "structure_from_learned_potential": {"lattice_angstrom": [[11.355, 0.0, 0.0], [0.0, 11.355, 0.0], [0.0, 0.0, 31.937]], "sites_fractional": [["Ga", 0.0103, 0.9869, 0.4428], ["In", 0.253, 0.2371, 0.4443], ["Ga", 0.9817, 0.5005, 0.4399], ["In", 0.3022, 0.7908, 0.4549], ["Ga", 0.501, 0.0107, 0.4449], ["In", 0.7509, 0.226, 0.4497], ["Ga", 0.5358, 0.5078, 0.4498], ["In", 0.7449, 0.753, 0.4476], ["P", 0.1208, 0.3789, 0.4034], ["P", 0.3873, 0.126, 0.3972], ["P", 0.1317, 0.8603, 0.4042], ["P", 0.4023, 0.6317, 0.4075], ["P", 0.6181, 0.3626, 0.4048], ["P", 0.8936, 0.12, 0.4008], ["P", 0.6114, 0.8762, 0.4004], ["P", 0.8774, 0.6337, 0.3974], ["Ga", 0.0024, 0.252, 0.3565], ["In", 0.2479, 0.9966, 0.3559], ["Ga", 0.0033, 0.7504, 0.3559], ["In", 0.2592, 0.5089, 0.3588], ["Ga", 0.5012, 0.2517, 0.3553], ["In", 0.7501, 0.9993, 0.3564], ["Ga", 0.5032, 0.7511, 0.3559], ["In", 0.7457, 0.496, 0.3567], ["P", 0.1144, 0.125, 0.3111], ["P", 0.3856, 0.375, 0.3111], ["P", 0.1144, 0.625, 0.3111], ["P", 0.3856, 0.875, 0.3111], ["P", 0.6144, 0.125, 0.3111], ["P", 0.8856, 0.375, 0.3111], ["P", 0.6144, 0.625, 0.3111], ["P", 0.8856, 0.875, 0.3111], ["Ga", 0.0, 0.0, 0.2667], ["In", 0.25, 0.25, 0.2667], ["Ga", 0.0, 0.5, 0.2667], ["In", 0.25, 0.75, 0.2667], ["Ga", 0.5, 0.0, 0.2667], ["In", 0.75, 0.25, 0.2667], ["Ga", 0.5, 0.5, 0.2667], ["In", 0.75, 0.75, 0.2667], ["P", 0.1144, 0.375, 0.2222], ["P", 0.3856, 0.125, 0.2222], ["P", 0.1144, 0.875, 0.2222], ["P", 0.3856, 0.625, 0.2222], ["P", 0.6144, 0.375, 0.2222], ["P", 0.8856, 0.125, 0.2222], ["P", 0.6144, 0.875, 0.2222], ["P", 0.8856, 0.625, 0.2222], ["Ga", 0.0, 0.25, 0.1778], ["In", 0.25, 0.0, 0.1778], ["Ga", 0.0, 0.75, 0.1778], ["In", 0.25, 0.5, 0.1778], ["Ga", 0.5, 0.25, 0.1778], ["In", 0.75, 0.0, 0.1778], ["Ga", 0.5, 0.75, 0.1778], ["In", 0.75, 0.5, 0.1778], ["P", 0.1144, 0.125, 0.1333], ["P", 0.3856, 0.375, 0.1333], ["P", 0.1144, 0.625, 0.1333], ["P", 0.3856, 0.875, 0.1333], ["P", 0.6144, 0.125, 0.1333], ["P", 0.8856, 0.375, 0.1333], ["P", 0.6144, 0.625, 0.1333], ["P", 0.8856, 0.875, 0.1333], ["Ga", 0.9952, 0.0046, 0.0892], ["In", 0.2413, 0.2563, 0.0887], ["Ga", 0.9997, 0.5021, 0.0858], ["In", 0.2542, 0.7412, 0.089], ["Ga", 0.5036, 0.9975, 0.0918], ["In", 0.7478, 0.2545, 0.088], ["Ga", 0.5003, 0.5005, 0.0888], ["In", 0.752, 0.7509, 0.0863], ["P", 0.1236, 0.3853, 0.0406], ["P", 0.3834, 0.1195, 0.0504], ["P", 0.1116, 0.872, 0.0454], ["P", 0.38, 0.6094, 0.0429], ["P", 0.6155, 0.3833, 0.0426], ["P", 0.8802, 0.1285, 0.0408], ["P", 0.6132, 0.8841, 0.0438], ["P", 0.8732, 0.6183, 0.039], ["Ga", 0.9786, 0.2853, 0.0015], ["In", 0.2847, 0.966, 0.0087], ["Ga", 0.0199, 0.7206, 0.0027], ["In", 0.2807, 0.4747, 0.9841], ["Ga", 0.4932, 0.2464, 0.0089], ["In", 0.7146, 0.0315, 0.9952], ["Ga", 0.4994, 0.7434, 0.0068], ["In", 0.7275, 0.5012, 0.9844], ["O", 0.1105, 0.1695, 0.5632], ["Y", 0.7927, 0.2187, 0.5853], ["O", 0.2208, 0.0144, 0.9495], ["O", 0.4724, 0.6683, 0.5873], ["O", 0.4066, 0.1158, 0.6696], ["O", 0.9377, 0.5088, 0.82], ["O", 0.8659, 0.245, 0.8188], ["Y", 0.8246, 0.4907, 0.5138], ["O", 0.2773, 0.7028, 0.5109], ["Y", 0.6518, 0.3646, 0.6683], ["O", 0.3478, 0.3535, 0.6819], ["O", 0.555, 0.3957, 0.7359], ["O", 0.379, 0.9484, 0.4788], ["O", 0.8701, 0.0784, 0.6272], ["O", 0.8898, 0.4016, 0.9745], ["Y", 0.3983, 0.7824, 0.8337], ["O", 0.1229, 0.6099, 0.9785], ["O", 0.7183, 0.6751, 0.7355], ["O", 0.9504, 0.7098, 0.7644], ["O", 0.6495, 0.4505, 0.9201], ["Y", 0.7972, 0.8947, 0.6077], ["O", 0.3528, 0.5919, 0.9343], ["O", 0.4499, 0.7574, 0.7023], ["Y", 0.8617, 0.747, 0.6951], ["O", 0.1164, 0.1012, 0.4722], ["O", 0.0381, 0.0132, 0.7901], ["Y", 0.1235, 0.9706, 0.8478], ["O", 0.6075, 0.6549, 0.976], ["O", 0.9988, 0.8168, 0.8459], ["O", 0.8902, 0.3733, 0.4632], ["O", 0.5943, 0.1595, 0.9734], ["O", 0.6739, 0.5788, 0.4718], ["O", 0.6896, 0.4669, 0.8078], ["O", 0.8219, 0.969, 0.9487], ["O", 0.114, 0.3481, 0.6422], ["Y", 0.0643, 0.0345, 0.7225], ["O", 0.9286, 0.1756, 0.7128], ["Y", 0.0099, 0.2466, 0.5059], ["Y", 0.2251, 0.2074, 0.9257], ["O", 0.2378, 0.7497, 0.7984], ["Y", 0.8705, 0.8236, 0.897], ["O", 0.9756, 0.5966, 0.4877], ["O", 0.99, 0.5921, 0.585], ["O", 0.2238, 0.5867, 0.5897], ["Y", 0.6017, 0.6471, 0.5356], ["Y", 0.5501, 0.7656, 0.6438], ["O", 0.3894, 0.5647, 0.7615], ["O", 0.9921, 0.0188, 0.8938], ["Y", 0.2875, 0.5152, 0.5261], ["O", 0.222, 0.9144, 0.7249], ["Y", 0.5477, 0.2704, 0.9147], ["O", 0.9076, 0.9234, 0.7189], ["Y", 0.2869, 0.4899, 0.8742], ["O", 0.7379, 0.7204, 0.6378], ["Y", 0.0798, 0.4188, 0.5811], ["O", 0.4697, 0.4825, 0.5034], ["Y", 0.7795, 0.0577, 0.6965], ["O", 0.4253, 0.3462, 0.8623], ["Y", 0.9677, 0.7495, 0.5308], ["O", 0.1868, 0.17, 0.8575], ["Y", 0.5493, 0.5942, 0.7246], ["O", 0.4053, 0.1391, 0.9026], ["O", 0.7404, 0.0466, 0.7697], ["O", 0.4469, 0.5922, 0.8497], ["O", 0.6536, 0.8162, 0.5011], ["O", 0.1595, 0.0696, 0.6549], ["O", 0.5167, 0.8037, 0.8916], ["Y", 0.0911, 0.6631, 0.6404], ["O", 0.7998, 0.6818, 0.5496], ["Y", 0.3069, 0.9478, 0.6668], ["Y", 0.8845, 0.8944, 0.7895], ["O", 0.3864, 0.8381, 0.9747], ["O", 0.4376, 0.9008, 0.614], ["O", 0.5476, 0.5397, 0.66], ["Y", 0.4118, 0.9511, 0.9132], ["Y", 0.0491, 0.0089, 0.6001], ["O", 0.1881, 0.4721, 0.816], ["Y", 0.0756, 0.6541, 0.8193], ["O", 0.0439, 0.1953, 0.9584], ["O", 0.5533, 0.2113, 0.7964], ["Y", 0.0129, 0.0046, 0.9617], ["O", 0.1858, 0.9211, 0.5607], ["Y", 0.8138, 0.5606, 0.6106], ["O", 0.3942, 0.3185, 0.9693], ["Y", 0.2438, 0.4343, 0.7404], ["Y", 0.5339, 0.6244, 0.9128], ["Y", 0.7959, 0.4668, 0.866], ["O", 0.6059, 0.2549, 0.6048], ["O", 0.6218, 0.0927, 0.4708], ["O", 0.0221, 0.8069, 0.9512], ["Y", 0.2696, 0.2287, 0.6324], ["O", 0.2211, 0.5786, 0.6905], ["Y", 0.2651, 0.0738, 0.5281], ["Y", 0.04, 0.3419, 0.8143], ["O", 0.3865, 0.1419, 0.5785], ["Y", 0.4756, 0.2987, 0.55], ["O", 0.191, 0.3998, 0.9282], ["O", 0.9357, 0.578, 0.6752], ["O", 0.1355, 0.6169, 0.887], ["Y", 0.4565, 0.229, 0.7241], ["O", 0.2708, 0.8567, 0.8807], ["O", 0.3467, 0.2395, 0.4996], ["O", 0.8184, 0.367, 0.6354], ["Y", 0.7519, 0.9844, 0.5101], ["O", 0.9139, 0.3562, 0.5549], ["O", 0.3449, 0.3873, 0.5859], ["Y", 0.372, 0.1764, 0.8311], ["O", 0.9141, 0.9244, 0.5547], ["O", 0.0552, 0.3899, 0.7477], ["O", 0.7927, 0.3956, 0.7225], ["Y", 0.3583, 0.5167, 0.6384], ["Y", 0.0147, 0.4995, 0.9287], ["O", 0.7673, 0.9066, 0.8465], ["O", 0.1399, 0.4, 0.516], ["O", 0.6846, 0.0289, 0.5717], ["Y", 0.839, 0.544, 0.7622], ["Y", 0.5404, 0.067, 0.6178], ["O", 0.8244, 0.1731, 0.5108], ["Y", 0.3099, 0.7796, 0.5776], ["O", 0.4469, 0.983, 0.8327], ["O", 0.8578, 0.6178, 0.9038], ["O", 0.9018, 0.8861, 0.4711], ["Y", 0.2102, 0.7355, 0.9323], ["O", 0.9707, 0.8242, 0.6368], ["O", 0.6595, 0.9409, 0.6569], ["O", 0.6832, 0.1695, 0.8807], ["O", 0.6844, 0.484, 0.5616], ["Y", 0.8748, 0.1752, 0.883], ["Y", 0.9608, 0.3527, 0.6874], ["Y", 0.4981, 0.4317, 0.8038], ["O", 0.2394, 0.7835, 0.6417], ["O", 0.9467, 0.3559, 0.8869], ["Y", 0.732, 0.2569, 0.7672], ["Y", 0.6369, 0.0399, 0.8279], ["O", 0.3281, 0.2798, 0.773], ["Y", 0.2772, 0.7292, 0.7307], ["O", 0.6432, 0.1952, 0.7007]]}, "structure_after_r2scan": {"lattice_angstrom": [[11.355, 0.0, 0.0], [0.0, 11.355, 0.0], [0.0, 0.0, 31.937]], "sites_fractional": [["Ga", 0.0173, 0.997, 0.4445], ["In", 0.2533, 0.2434, 0.4432], ["Ga", 0.979, 0.4953, 0.4413], ["In", 0.3006, 0.7937, 0.4546], ["Ga", 0.5054, 0.0111, 0.4433], ["In", 0.7581, 0.2181, 0.4494], ["Ga", 0.5264, 0.5067, 0.4457], ["In", 0.7362, 0.7423, 0.445], ["P", 0.1212, 0.3823, 0.4027], ["P", 0.389, 0.1285, 0.3973], ["P", 0.1319, 0.8642, 0.4046], ["P", 0.3983, 0.6351, 0.4052], ["P", 0.6196, 0.3585, 0.4047], ["P", 0.8975, 0.1194, 0.3993], ["P", 0.6107, 0.8738, 0.3996], ["P", 0.8807, 0.6331, 0.3977], ["Ga", 0.0033, 0.2537, 0.3564], ["In", 0.2495, 0.998, 0.3563], ["Ga", 0.005, 0.7519, 0.3562], ["In", 0.2584, 0.5095, 0.3582], ["Ga", 0.5025, 0.2519, 0.355], ["In", 0.7516, 0.9996, 0.3567], ["Ga", 0.5017, 0.7507, 0.3549], ["In", 0.746, 0.4955, 0.3572], ["P", 0.1144, 0.125, 0.3111], ["P", 0.3856, 0.375, 0.3111], ["P", 0.1144, 0.625, 0.3111], ["P", 0.3856, 0.875, 0.3111], ["P", 0.6144, 0.125, 0.3111], ["P", 0.8856, 0.375, 0.3111], ["P", 0.6144, 0.625, 0.3111], ["P", 0.8856, 0.875, 0.3111], ["Ga", 0.0, 0.0, 0.2667], ["In", 0.25, 0.25, 0.2667], ["Ga", 0.0, 0.5, 0.2667], ["In", 0.25, 0.75, 0.2667], ["Ga", 0.5, 0.0, 0.2667], ["In", 0.75, 0.25, 0.2667], ["Ga", 0.5, 0.5, 0.2667], ["In", 0.75, 0.75, 0.2667], ["P", 0.1144, 0.375, 0.2222], ["P", 0.3856, 0.125, 0.2222], ["P", 0.1144, 0.875, 0.2222], ["P", 0.3856, 0.625, 0.2222], ["P", 0.6144, 0.375, 0.2222], ["P", 0.8856, 0.125, 0.2222], ["P", 0.6144, 0.875, 0.2222], ["P", 0.8856, 0.625, 0.2222], ["Ga", 0.0, 0.25, 0.1778], ["In", 0.25, 0.0, 0.1778], ["Ga", 0.0, 0.75, 0.1778], ["In", 0.25, 0.5, 0.1778], ["Ga", 0.5, 0.25, 0.1778], ["In", 0.75, 0.0, 0.1778], ["Ga", 0.5, 0.75, 0.1778], ["In", 0.75, 0.5, 0.1778], ["P", 0.1144, 0.125, 0.1333], ["P", 0.3856, 0.375, 0.1333], ["P", 0.1144, 0.625, 0.1333], ["P", 0.3856, 0.875, 0.1333], ["P", 0.6144, 0.125, 0.1333], ["P", 0.8856, 0.375, 0.1333], ["P", 0.6144, 0.625, 0.1333], ["P", 0.8856, 0.875, 0.1333], ["Ga", 0.9924, 0.0067, 0.0893], ["In", 0.238, 0.2593, 0.0888], ["Ga", 0.9966, 0.503, 0.0851], ["In", 0.2516, 0.7436, 0.0893], ["Ga", 0.5013, 0.9996, 0.0916], ["In", 0.7451, 0.2571, 0.0877], ["Ga", 0.4981, 0.5022, 0.0888], ["In", 0.7488, 0.753, 0.0863], ["P", 0.1167, 0.3831, 0.0391], ["P", 0.3805, 0.1225, 0.0509], ["P", 0.1056, 0.8729, 0.0466], ["P", 0.3755, 0.6107, 0.0432], ["P", 0.6109, 0.3843, 0.0421], ["P", 0.8761, 0.1295, 0.0403], ["P", 0.6086, 0.8859, 0.0434], ["P", 0.8661, 0.6182, 0.0384], ["Ga", 0.9675, 0.2864, 0.9988], ["In", 0.2743, 0.9718, 0.0105], ["Ga", 0.0125, 0.725, 0.0037], ["In", 0.2732, 0.4773, 0.9846], ["Ga", 0.4864, 0.2488, 0.0078], ["In", 0.7067, 0.0361, 0.9949], ["Ga", 0.4914, 0.747, 0.0066], ["In", 0.7164, 0.5036, 0.9828], ["O", 0.1304, 0.1662, 0.5644], ["Y", 0.7837, 0.2312, 0.5844], ["O", 0.2114, 0.0296, 0.9522], ["O", 0.4692, 0.6655, 0.5869], ["O", 0.3936, 0.1215, 0.669], ["O", 0.9235, 0.5116, 0.8141], ["O", 0.8576, 0.2577, 0.8216], ["Y", 0.8036, 0.4628, 0.5108], ["O", 0.2917, 0.6991, 0.5092], ["Y", 0.6458, 0.3632, 0.6716], ["O", 0.3359, 0.3642, 0.6812], ["O", 0.5439, 0.4017, 0.7375], ["O", 0.3871, 0.9474, 0.4776], ["O", 0.8922, 0.1054, 0.6177], ["O", 0.8779, 0.403, 0.973], ["Y", 0.3848, 0.7922, 0.8377], ["O", 0.115, 0.6143, 0.9797], ["O", 0.7184, 0.6516, 0.7355], ["O", 0.9574, 0.7148, 0.7619], ["O", 0.6399, 0.4546, 0.9203], ["Y", 0.8038, 0.9334, 0.617], ["O", 0.3431, 0.5954, 0.9347], ["O", 0.4403, 0.7566, 0.6982], ["Y", 0.8392, 0.756, 0.697], ["O", 0.1213, 0.1154, 0.4715], ["O", 0.0308, 0.9989, 0.7858], ["Y", 0.1115, 0.9709, 0.8456], ["O", 0.5979, 0.6598, 0.975], ["O", 0.9848, 0.8191, 0.8473], ["O", 0.898, 0.3605, 0.4619], ["O", 0.5835, 0.1602, 0.9716], ["O", 0.6632, 0.5767, 0.468], ["O", 0.6571, 0.4403, 0.8156], ["O", 0.8127, 0.9704, 0.9487], ["O", 0.1049, 0.3534, 0.6398], ["Y", 0.0364, 0.9945, 0.7128], ["O", 0.9173, 0.1468, 0.7082], ["Y", 0.0192, 0.2486, 0.5122], ["Y", 0.2122, 0.2148, 0.9237], ["O", 0.2255, 0.7617, 0.8019], ["Y", 0.8579, 0.8253, 0.8994], ["O", 0.956, 0.5853, 0.4894], ["O", 0.9809, 0.6251, 0.5901], ["O", 0.2202, 0.5988, 0.5923], ["Y", 0.5899, 0.6253, 0.5334], ["Y", 0.5499, 0.7699, 0.6412], ["O", 0.3767, 0.5697, 0.7602], ["O", 0.9804, 0.0221, 0.8924], ["Y", 0.2876, 0.5137, 0.5273], ["O", 0.2068, 0.8984, 0.7193], ["Y", 0.5366, 0.2776, 0.9138], ["O", 0.859, 0.9178, 0.7277], ["Y", 0.2705, 0.4974, 0.8752], ["O", 0.7407, 0.7378, 0.6352], ["Y", 0.0698, 0.4492, 0.5833], ["O", 0.4596, 0.49, 0.4991], ["Y", 0.7442, 0.0607, 0.7117], ["O", 0.4009, 0.3502, 0.8637], ["Y", 0.9206, 0.7352, 0.5306], ["O", 0.167, 0.1776, 0.8558], ["Y", 0.5434, 0.5935, 0.7245], ["O", 0.3936, 0.143, 0.9006], ["O", 0.7238, 0.0625, 0.7791], ["O", 0.4299, 0.5987, 0.8501], ["O", 0.6953, 0.7989, 0.5059], ["O", 0.1558, 0.0738, 0.6536], ["O", 0.5004, 0.8097, 0.8947], ["Y", 0.0857, 0.69, 0.6445], ["O", 0.7757, 0.6206, 0.5519], ["Y", 0.3031, 0.9494, 0.6656], ["Y", 0.8722, 0.8931, 0.7944], ["O", 0.3726, 0.8418, 0.9763], ["O", 0.4332, 0.9009, 0.6136], ["O", 0.5544, 0.5426, 0.6591], ["Y", 0.398, 0.959, 0.9172], ["Y", 0.0676, 0.9964, 0.5968], ["O", 0.1735, 0.4827, 0.8148], ["Y", 0.0638, 0.6588, 0.8203], ["O", 0.0189, 0.2013, 0.9517], ["O", 0.5264, 0.2127, 0.7981], ["Y", 0.0031, 0.0085, 0.9606], ["O", 0.1926, 0.9268, 0.5486], ["Y", 0.8119, 0.5655, 0.6168], ["O", 0.3888, 0.3225, 0.9683], ["Y", 0.2275, 0.4415, 0.7365], ["Y", 0.5235, 0.6264, 0.9125], ["Y", 0.7899, 0.4709, 0.8628], ["O", 0.6, 0.258, 0.6115], ["O", 0.6307, 0.083, 0.4703], ["O", 0.0142, 0.8112, 0.9519], ["Y", 0.2577, 0.23, 0.6275], ["O", 0.2155, 0.5999, 0.6888], ["Y", 0.2778, 0.0816, 0.5252], ["Y", 0.0318, 0.3446, 0.814], ["O", 0.3912, 0.1468, 0.5773], ["Y", 0.4847, 0.3086, 0.5493], ["O", 0.1796, 0.4053, 0.9294], ["O", 0.9262, 0.5916, 0.6767], ["O", 0.1238, 0.6243, 0.8882], ["Y", 0.4367, 0.2369, 0.7242], ["O", 0.2567, 0.8668, 0.8839], ["O", 0.3487, 0.2536, 0.498], ["O", 0.812, 0.3744, 0.6365], ["Y", 0.7596, 0.9857, 0.5134], ["O", 0.9123, 0.3673, 0.5575], ["O", 0.3495, 0.3978, 0.5848], ["Y", 0.3556, 0.1791, 0.8305], ["O", 0.9088, 0.9019, 0.5623], ["O", 0.0388, 0.3946, 0.7428], ["O", 0.7905, 0.378, 0.7227], ["Y", 0.3578, 0.5226, 0.637], ["Y", 0.0031, 0.5081, 0.9302], ["O", 0.748, 0.8994, 0.849], ["O", 0.134, 0.4068, 0.5208], ["O", 0.6846, 0.0382, 0.5749], ["Y", 0.8788, 0.5356, 0.7482], ["Y", 0.533, 0.0756, 0.6195], ["O", 0.8281, 0.1772, 0.5127], ["Y", 0.3047, 0.7871, 0.5729], ["O", 0.4317, 0.9857, 0.8326], ["O", 0.8479, 0.6216, 0.9033], ["O", 0.9124, 0.9084, 0.4753], ["Y", 0.2021, 0.7395, 0.9345], ["O", 0.9697, 0.861, 0.6554], ["O", 0.6503, 0.9522, 0.6618], ["O", 0.6796, 0.1778, 0.8824], ["O", 0.6466, 0.4249, 0.5475], ["Y", 0.8747, 0.1882, 0.8865], ["Y", 0.9518, 0.3156, 0.6832], ["Y", 0.4693, 0.4367, 0.8051], ["O", 0.1966, 0.8334, 0.6264], ["O", 0.9491, 0.3714, 0.8845], ["Y", 0.7047, 0.28, 0.7764], ["Y", 0.6231, 0.0422, 0.8349], ["O", 0.31, 0.295, 0.7728], ["Y", 0.2757, 0.7301, 0.7357], ["O", 0.6191, 0.1999, 0.7056]]}, "definitions": "The barrier for holes is the channel's valence edge less the insulator's, and that for electrons is the insulator's conduction edge less the channel's. By our own rule, the glass's valence edge passes over one filled level for every 20 anions, which in oxides usually puts it 0.2 to 0.7 eV under the highest, and with nitrogen can put it further. Its conduction edge passes over up to as many empty levels that are spread over fewer than ten atoms.", "run_times": ["r²SCAN and HSE06 on the channel's crystal in our DFT code (8 atoms): 85 s on 16 vCPUs (Intel Xeon).", "melt, quench and vibrations of the glass with PET-MAD, 6 runs (100 atoms): 794 to 1,457 s each on 4 vCPUs (AMD EPYC, Intel Xeon).", "r²SCAN relaxation of the glass in our DFT code, 6 runs (100 atoms): 71 to 793 s each on 16 vCPUs (AMD EPYC, Intel Xeon).", "levels of the glass in our DFT code, once with HSE06 and twice with dielectric-dependent PBE0, 6 runs (100 atoms): 268 to 374 s each on 16 vCPUs (AMD EPYC, Intel Xeon).", "melt and quench of the insulator on the channel with PET-MAD, 10 runs (225 atoms): 661 to 2,100 s each on 16 vCPUs (AMD EPYC, Intel Xeon).", "r²SCAN relaxation of the stack in our DFT code, 10 runs (225 atoms): 204 to 579 s each on 16 vCPUs (AMD EPYC, Intel Xeon)."]}